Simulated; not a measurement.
{"formula": "Mn2FePt", "space_group": "I-4m2", "property": "relaxed structure and formation energy", "method": {"name": "r²SCAN", "program": "dft", "known_error": "On magnetic metals in our tests, it missed measured formation enthalpies by 0.08 eV per atom and volumes by 2% on average. Its competing phases and elements may have used any of our builds. Put on one zero, their energies agreed within 0.13 meV per atom in nine of ten, but about one magnetic run in fifty ended in another state."}, "notes": ["A learned potential took the relaxation's first steps, and DFT finished it. No distortion of lower symmetry was looked for, except any that an order of spins or orbitals brings, so the crystal may be unstable against one.", "The values with spin–orbit coupling rest on a further run, with no atom moved and the spins started along c. All the others leave it out.", "The hull is built from a list of measured and predicted phases of these elements, in the same method. Most of those were relaxed by a learned potential and then loosely by DFT, which in a few left the potential's cell as it was.", "In our tests the cohesive energies of 22 transition metals missed by 0.4 eV per atom on average, and a compound carries its elements' errors in proportion.", "The states at the Fermi level are averaged over about 0.1 eV.", "A label such as Mn1 counts that element's sites, in the structure's order.", "The formation energy is relative to antiferromagnetic δ-Mn (lower in r²SCAN than its usual form), ferromagnetic bcc Fe and fcc Pt.", "Our list of phases has no other structure of this formula, so none was compared.", "r²SCAN puts the magnetic metals Cr, Fe and Co too low in energy beside many of their compounds, so one that has been made can seem unstable, most of all where that element is among its competing phases. In our tests, the formation energies of CoSb, Co₂P, Zr₂Co, HfCo₂, FeGe, FeSi and Cr₃Si lay about 0.1 to 0.2 eV per atom above measured ones, but those of Pt's alloys with Cr or Fe (CrPt₃, FePt, FePt₃ and Fe₃Pt) lay about as far below.", "r²SCAN can give a metal moments that are too large, or that the real one lacks, and can choose the wrong order.", "r²SCAN's large moments on Mn made several metals' volumes over 5% too large in our tests."], "values": {"formation_energy_eV_per_atom": -0.331, "energy_above_hull_meV_per_atom": 99, "cohesive_energy_eV_per_atom": 4.53, "band_gap_eV": 0.0, "states_at_fermi_level_per_eV_per_atom": 0.51, "unenhanced_sommerfeld_coefficient_mJ_per_K2_per_mol_of_atoms": 1.21, "density_g_per_cm3": 10.86, "volume_Å3_per_atom": 13.79, "magnetic_order": "ferrimagnetic", "kind_of_order_is_decided_in_this_method": true, "net_moment_μB_per_formula_unit": 2.81, "formation_energy_with_spin_orbit_eV_per_atom": -0.327, "band_gap_with_spin_orbit_eV": 0.0, "states_at_fermi_level_with_spin_orbit_per_eV_per_atom": 0.52, "dimensions_of_bonding": 3, "is_polar": false, "nearest_neighbours_Å": {"Mn–Fe": 2.65, "Mn–Pt": 2.65}, "neighbours": {"Mn1": "4 Fe at 2.65 Å, 4 Mn at 2.71 Å and 4 Pt at 2.71 Å [cuboctahedron]", "Mn2": "4 Pt at 2.65 Å, 4 Mn at 2.71 Å and 4 Fe at 2.71 Å [cuboctahedron]", "Fe": "8 Mn (4 at 2.65 and 4 at 2.71 Å) and 4 Pt at 2.71 Å [cuboctahedron]", "Pt": "8 Mn (4 at 2.65 and 4 at 2.71 Å) and 4 Fe at 2.71 Å [cuboctahedron]"}, "shortest_distances_of_other_pairs_Å": {"Fe–Fe": 3.75, "Pt–Pt": 3.75}, "lowest_mixture_of_other_formulas": [{"formula": "Mn3Pt", "space_group": "I4/mmm", "share_of_atoms": 0.5, "formation_energy_eV_per_atom": -0.479, "structure_is_by_analogy": true}, {"formula": "MnPt", "space_group": "P4/mmm", "share_of_atoms": 0.25, "formation_energy_eV_per_atom": -0.76, "structure_is_from": "the Materials Project"}, {"formula": "Fe", "share_of_atoms": 0.25}], "energy_above_that_mixture_meV_per_atom": 99}, "structure": {"cell": {"a": 3.747, "c": 7.86}, "sites": [["Mn", "2a", 0, 0, 0], ["Mn", "2c", 0, 0.5, 0.25], ["Fe", "2b", 0, 0, 0.5], ["Pt", "2d", 0, 0.5, 0.75]], "relaxed_in": "r²SCAN", "before_relaxation": {"source": "a calculated one from the Alexandria database", "space_group": "I-4m2", "cell": {"a": 3.727, "c": 7.609}, "sites": [["Mn", "2a", 0, 0, 0], ["Mn", "2c", 0, 0.5, 0.25], ["Fe", "2b", 0, 0, 0.5], ["Pt", "2d", 0, 0.5, 0.75]]}}, "run_times": {"relaxation_and_ground_state": ["The learned potential PET-OMat, first guess at the structure, which DFT may not use (4 atoms): 12 s on 4 vCPUs (AMD EPYC).", "r²SCAN single point, 9 runs (spin-polarised): from 7 s (4 atoms, 200 k-points) to 21 s (8 atoms, 400 k-points, light settings) on 4 vCPUs (AMD EPYC), summing to 2.0 min.", "r²SCAN single point, 6 runs (8 atoms, spin-polarised, light settings): from 8 s (500 k-points) to 19 s (432 k-points) on 16 vCPUs (AMD EPYC), summing to 81 s.", "r²SCAN relaxation, 2 runs (4 atoms, 800 k-points, spin-polarised, 6 steps): 22 to 24 s each on 4 vCPUs (AMD EPYC).", "r²SCAN relaxation, 3 runs (spin-polarised): from 20 s to 40 s (both of those: 4 atoms, 3,888 k-points, 5 steps) on 16 vCPUs (AMD EPYC), summing to 87 s.", "r²SCAN single point (8 atoms, 400 k-points, spin-polarised, light settings): 2.0 min on 4 vCPUs (AMD EPYC).", "r²SCAN single point with band energies (4 atoms, 3,888 k-points, bands at 336 k-points, spin-polarised): 19 s on 16 vCPUs (AMD EPYC).", "r²SCAN single point with density of states (4 atoms, 15×15×15 k-mesh, spin-polarised): 14 s on 16 vCPUs (AMD EPYC).", "r²SCAN+SOC single point with density of states (4 atoms, 15×15×15 k-mesh): 36 s on 16 vCPUs (AMD EPYC).", "Together these used 83 vCPU-minutes."]}}